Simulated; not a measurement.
{"formula": "LiVO3", "space_group": "C2/c", "property": "band gap", "method": {"name": "HSE06, without phonons or spin–orbit coupling, but for the values that name the coupling", "program": "dft"}, "notes": ["HSE06's band edges were sought on its k-mesh, at points where the ground state's bands lie at or near their edges, and where its own levels pointed to a narrower gap. So a place that symmetry doesn't fix is usually taken from those bands, and is only rough.", "Coordinates of k are in the reciprocal axes of the conventional cell."], "structure": {"cell": {"a": 10.228, "b": 8.348, "c": 5.838, "beta": 111.24}, "sites": [["Li", "4e", 0, 0.0794, 0.25], ["Li", "4e", 0, 0.7214, 0.25], ["V", "8f", 0.2149, 0.4047, 0.2357], ["O", "8f", 0.1119, 0.1116, 0.6635], ["O", "8f", 0.1475, 0.4707, 0.9224], ["O", "8f", 0.1478, 0.2266, 0.221]], "relaxed_in": "r²SCAN", "starting_structure": "a calculated one from the Materials Project"}, "values": {"band_gap_eV": 4.65, "gap_type": "indirect", "valence_top_at": "Γ", "conduction_bottom_at": "near k = (1.06, 0, −0.23)", "least_direct_gap_eV": 4.78, "least_direct_gap_at": "near k = (0.79, 0, 0.21)", "band_gap_with_spin_orbit_eV": 4.65}, "measured": ["Measured: band gap 3.1 eV (powder, 295 K, diffuse reflectance)."], "ground_state": {"method": "r²SCAN", "program": "dft", "energy_above_hull_meV_per_atom": 0, "band_gap_eV": 3.42, "magnetic_order": "none"}, "notes_on_the_results": {"notes": ["Spin–orbit coupling doesn't change the gap in r²SCAN on this structure, and so is taken not to change HSE06's."], "on_the_method": {"known_error": "In our tests on 35 oxides of early transition metals to which it gave over 4 eV, HSE06's gap was always wider than the measured one, mostly an edge of absorption, by 1.0 eV on average."}}, "run_times": {"this_property": ["HSE06 single point with band energies (20 atoms, 30 k-points, bands at 7 k-points): 22 s on 16 vCPUs (Intel Xeon).", "r²SCAN+SOC single point with band energies (20 atoms, 36 k-points, with a search for the band edges over many further k-points): 16 s on 16 vCPUs (AMD EPYC).", "Together these used 10 vCPU-minutes.", "Of these, the runs added for a study of the band edges with spin–orbit coupling (methods run: r²SCAN+SOC) used 4.3 vCPU-minutes.", "A calculation may also rest on runs that weren't added for it."]}}